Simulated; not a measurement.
{"formula": "Sc3ZrTi", "space_group": "Amm2", "property": "Bader charges", "method": {"name": "r²SCAN, with Bader's analysis of the density", "program": "our DFT code", "known_error": "In our tests on over 100 crystals, our DFT code's and VASP's mean charges of an element differed by 0.01 e in the median, and by about 0.3 e at most, in perchlorates, where our DFT code's match a calculation with all the electrons."}, "notes": ["Sites are numbered by element in the order of the structure's list, and are given only where an element's atoms differ by 0.05 e or more.", "A Bader charge is not an oxidation state: in a salt it's usually smaller, and in an alloy it also counts how the atoms share the space.", "Our own script averages the atoms' charges, and gives any maximum of the density on a bond between two like atoms of a non-metal or metalloid to those atoms.", "The remaining notes are on the crystal's structure and ground state.", "r²SCAN can give a metal moments that are too large, or that the real one lacks, and can choose the wrong order."], "caution": "Some of these results are doubtful; see the notes after them.", "structure": {"cell": {"a": 3.136, "b": 4.963, "c": 14.738}, "sites": [["Sc", "2a", 0, 0, 0], ["Sc", "2a", 0, 0, 0.207], ["Sc", "2b", 0.5, 0, 0.3934], ["Zr", "2b", 0.5, 0, 0.6224], ["Ti", "2a", 0, 0, 0.8009]], "relaxed_in": "r²SCAN", "starting_structure": "a calculated one from the Alexandria database"}, "values": {"mean_charges_e": null}, "ground_state": {"method": "r²SCAN", "program": "our DFT code", "energy_above_hull_meV_per_atom": 78, "magnetic_order": "ferrimagnetic"}, "notes_on_the_results": {"notes": ["A run for this analysis departs from the ground state's: a moment differs by 0.38 μB. So one of the two isn't converged, or they are in different states. For that reason its figures, which follow, don't count as the crystal's values.", "Bader charges, in e, as each element's mean: Sc +0.89, Zr −1.26 and Ti −1.33.", "The density has maxima away from the nuclei, whose 0.07 electrons per formula unit belong to no atom.", "Where an element's atoms differ, their charges by site are: Sc1 +0.75, Sc2 +0.87 and Sc3 +1.05.", "The atoms' regions have mean volumes, in Å³, of: Sc 16.5, Zr 35.2 and Ti 29.5."]}, "run_times": {"this_property": ["Our DFT code, r²SCAN single point with Bader charges (5 atoms, 768 k-points, spin-polarised): 6.7 min on 4 vCPUs (Intel Xeon)."]}}